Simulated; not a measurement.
{"formula": "GaNbF6", "space_group": "P312", "property": "relaxed structure and formation energy", "method": {"name": "r²SCAN", "program": "dft", "known_error": "On oxides and halides in our tests, it missed measured formation enthalpies by 0.07 eV per atom and volumes by 1% on average. Its competing phases and elements may have used one too. Put on one zero, their energies agreed within 0.13 meV per atom in nine of ten, but about one magnetic run in fifty ended in another state."}, "notes": ["The hull is built from a list of measured and predicted phases of these elements, in the same method. Most of those were relaxed by a learned potential and then loosely by DFT, which in a few left the potential's cell as it was.", "In our tests the cohesive energies of 22 transition metals missed by 0.4 eV per atom on average, and a compound carries its elements' errors in proportion.", "The formation energy is relative to α-Ga, bcc Nb and F₂ molecules.", "The gap of a halide in r²SCAN is typically 25 to 35% too narrow, by our tests."], "values": {"formation_energy_eV_per_atom": -2.935, "energy_above_hull_meV_per_atom": 75, "cohesive_energy_eV_per_atom": 4.75, "band_gap_eV": 3.49, "gap_is_direct": false, "least_direct_gap_eV": 3.63, "density_g_per_cm3": 3.25, "volume_Å3_per_atom": 17.66, "magnetic_order": "none", "dimensions_of_bonding": 3, "is_polar": false, "nearest_neighbours_Å": {"Nb–F": 1.91, "Ga–F": 2.6}, "neighbours": {"Ga": "6 F at 2.60 Å [GaF₆ octahedron, angles 78 to 108°]", "Nb": "6 F at 1.91 Å [NbF₆ octahedron]", "F": "1 Nb at 1.91 Å and 1 Ga at 2.60 Å (Nb–F–Ga 138°)"}, "lowest_mixture_of_other_formulas": [{"formula": "GaF3", "space_group": "R-3c", "share_of_atoms": 0.5, "formation_energy_eV_per_atom": -2.903, "structure_is_from": "the Materials Project"}, {"formula": "Nb2F5", "space_group": "Im-3m", "share_of_atoms": 0.35, "formation_energy_eV_per_atom": -3.022, "structure_is_from": "the Materials Project"}, {"formula": "NbF5", "space_group": "C2/m", "share_of_atoms": 0.15, "formation_energy_eV_per_atom": -3.339, "structure_is_from": "the Materials Project"}], "energy_above_that_mixture_meV_per_atom": 75}, "structure": {"cell": {"a": 5.3, "c": 5.81}, "sites": [["Ga", "1a", 0, 0, 0], ["Nb", "1d", "1/3", "2/3", 0.5], ["F", "6l", 0.0415, 0.3747, 0.3079]], "relaxed_in": "r²SCAN", "before_relaxation": {"source": "a calculated one from the Alexandria database", "space_group": "P312", "cell": {"a": 5.535, "c": 5.708}, "sites": [["Ga", "1a", 0, 0, 0], ["Nb", "1d", "1/3", "2/3", 0.5], ["F", "6l", 0.0504, 0.38, 0.3011]]}}, "notes_on_the_results": {"notes": ["DFT reaches this structure both by itself and after a learned potential has taken the relaxation's first steps. No distortion of lower symmetry was looked for, except any that an order of spins or orbitals brings, so the crystal may be unstable against one.", "Through its 6 F, Ga shares corners with 6 Nb. Through its 6 F, Nb shares corners with 6 Ga.", "Another structure of this formula, one from Alexandria in space group R-3, is level with the crystal, and has nearly the same volume.", "No moments survive from a start with parallel spins.", "The band gap is indirect, from A to L. The least direct gap lies at A."]}, "run_times": {"relaxation_and_ground_state": ["The learned potential PET-MAD, first guess at the structure, which DFT may not use (8 atoms): 17 s on 4 vCPUs (AMD EPYC).", "r²SCAN single point, 2 runs (8 atoms, spin-polarised): 9 s (4×4×4 k-mesh) and 10 s (81 k-points) on 4 vCPUs (AMD EPYC).", "r²SCAN relaxation, 3 runs (8 atoms): from 8 s (4×4×4 k-mesh, 4 steps) to 15 s (81 k-points, 8 steps) on 4 vCPUs (AMD EPYC), summing to 36 s.", "r²SCAN relaxation (8 atoms, 7×7×7 k-mesh, 2 steps): 7 s on 16 vCPUs (AMD EPYC).", "r²SCAN single point with band energies, 3 runs (8 atoms, 81 k-points): from 7 s (bands at 28 k-points) to 13 s (bands at 68 k-points) on 4 vCPUs (AMD EPYC), summing to 31 s.", "Together these used 8.7 vCPU-minutes."]}}